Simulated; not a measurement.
{"property": "adsorption energy", "adsorbate": "Ta(NMe2)5", "adsorbate_name": "pentakis(dimethylamido)tantalum", "adsorbate_formula": "C10H30N5Ta", "surface": "bare RuAl(110)", "series": ["Adsorption of compounds of Ta on bare RuAl(110), changing the ligands", "Adsorption of Ta(NMe2)5 on bare silicides and aluminides, changing the compound"], "definition": "The energy of the slab with one adsorbate, less those of the relaxed clean slab and the free adsorbate, so that a negative one means binding. It has no zero-point, thermal or spin–orbit term.", "method": "Plane-wave PAW DFT, with a dipole correction and Gaussian smearing of 0.2 eV, extrapolated to none. r²SCAN+rVV10 relaxed the slabs at a cutoff of 570 eV with a shifted 2×2 mesh, and their energies are single points with a Γ-centred 3×3 mesh. rev-vdW-DF2 and vdW-DF2 each relaxed the lowest structure and its references again, with no search of its own (so a looser form may be lower in it) and with the slab scaled to its own lattice, at 510 eV (570 for vdW-DF2). The free adsorbate is in a box, at Γ with 0.01 eV of smearing, relaxed from a conformer that the learned potential OrbMol chose. The DFT code's cutoffs are the middle of a smooth edge, and its single points have its search for lower electronic states. The slab's runs have no spin, though r²SCAN+rVV10 would lower the clean one's free energy at this smearing by 0.04 eV by making it magnetic, which is probably an artefact.", "slab": "The slab was cut from the bulk crystal, with 4 atomic layers. The lowest 2 are held at the bulk's places. Its cell has 32 Ru and 32 Al, and one adsorbate on one side, which is 1.00 per nm².", "search": "The learned potential PET-MAD with D3 and another learned potential proposed poses from 240 starts and 48 further moves. DFT took a few steps in 12 trials, and went on to relax 5. The search was for the whole molecule, and didn't look for its reactions, whose products may lie much lower. Starts were put in contact, so a barrier may lie between the gas and a structure here.", "known_errors": "Against 16 measured energies of NH₃ and small organic molecules on Cu, Ag, Au and Pt, r²SCAN+rVV10 failed our check. It missed them by 0.22 eV on average (31% of their mean), always binding too strongly, and changes between like cases by 0.22 eV (42%). The other methods' errors in the energies were 11% in rev-vdW-DF2, 34% in vdW-DF2 and 55% in RPBE (4 cases). None of those adsorbates had Ta. Against the RPA on its own structures, on Cu, Ru, Mo and TiN, r²SCAN+rVV10 bound molecules more strongly by 0.42 eV on average (44%, in 38 cases), and atoms and radicals by 0.45 eV (12%, in 17). rev-vdW-DF2 did so by 21% and 13%. In 70 random cases, two searches that were at least as thorough as this one differed by over 0.05 eV in five (by up to 1.2 eV, or about 50%), and in a sixth only one of them found a minimum with the molecule whole. So a lower structure is missed in a few per cent or more. In 25 cases, 1.3 to 2 times the area moved the energy by 0.02 eV on average (1%), and 0.19 at most. On ten metallic faces two more held layers moved CO's and O's energies by 0.06 eV on average (2%), and by 0.13 at most.", "adsorption_energy_eV": {"r²SCAN+rVV10": -1.82, "rev-vdW-DF2": -1.36, "vdW-DF2": -1.07}, "agreement": "The 3 functionals agree on the sign. They span 0.75 eV, or 41% of r²SCAN+rVV10's value.", "lower_product_from_another_start": {"about": "So in r²SCAN+rVV10 the whole adsorbate is at best metastable. The barrier to this wasn't calculated and may be high, and other products may lie lower.", "binding": "It is split into C8H24N4Ta (bonded to the surface's Al and Ru), C2H5N (bonded to the surface's Al and Ru) and H (bonded to the surface's Ru). Within the adsorbate 1 Ta–N and 1 C–H bonds opened.", "energy_from_the_same_zero_eV": {"r²SCAN+rVV10": -3.24, "rev-vdW-DF2": -2.68, "vdW-DF2": -0.64}}, "log10_of_the_desorption_rate_per_s": {"about": "Only an estimate, which takes the binding energy for the barrier. Its prefactor of 1e16 per second is assumed, and could be off by two or three powers of ten. Each 0.1 eV of error in the energy is about another, and r²SCAN+rVV10 mostly binds too strongly, so the true rate is probably higher, and may lie outside the range. A reaction may come first.", "150 °C": {"r²SCAN+rVV10": -6, "range_over_the_functionals": [-6, 3]}, "300 °C": {"r²SCAN+rVV10": 0, "range_over_the_functionals": [0, 7]}}, "in_r²SCAN+rVV10": {"geometry": {"about": "A bond here is a distance within 0.4 Å of the sum of two covalent radii, or 0.3 Å with H.", "binding": "2 of its N are each bonded to 1 Ru of the surface; 4 of its H are each bonded to 1 Ru of the surface; its Ta is bonded to 2 Al of the surface; 4 of its C are each bonded to 1 Ru of the surface.", "bonds_to_the_surface": {"adsorbate N (which had bonds to 2 C and 1 Ta) to surface Ru": {"ang": [2.19, 2.19], "bond_index_ICOBI": [0.4, 0.4]}, "adsorbate H (which had bonds to 1 C) to surface Ru": {"ang": [1.96, 1.96, 2.02, 2.02], "bond_index_ICOBI": [0.07, 0.07, 0.06, 0.06]}, "adsorbate Ta (which had bonds to 5 N) to surface Al": {"ang": [3.17, 3.17], "bond_index_ICOBI": [0.15, 0.15]}, "adsorbate C (which had bonds to 3 H and 1 N) to surface Ru": {"ang": [2.55, 2.56, 2.56, 2.57], "bond_index_ICOBI": [0.09, 0.09, 0.11, 0.11]}}, "height_of_its_lowest_N_over_the_outermost_Al_and_Ru_ang": 2.39, "its_most_changed_bonds_free_and_adsorbed_ang": {"Ta–N": [[2.026, 2.24], [2.027, 2.241], [1.985, 2.047], [2.042, 2.101]], "C–H": [[1.088, 1.124], [1.088, 1.124], [1.091, 1.121], [1.091, 1.121]], "C–N": [[1.448, 1.475], [1.448, 1.475], [1.444, 1.467], [1.444, 1.466]]}, "largest_move_in_the_slab_but_for_H_ang": {"Ru": 0.32}, "shortest_distance_to_its_periodic_images_ang": 2.09}, "parts_of_the_energy_eV": {"straining_the_slab": 0.77, "straining_the_adsorbate": 3.11, "between_its_periodic_images_without_the_slab": -0.09, "joining_the_two_in_those_shapes": -5.61}, "rVV10's_term_within_the_whole_eV": -1.47, "bader_charges_e": {"net_on_the_adsorbate's_atoms": -0.32, "at_its_closest_bonds_before_and_after": {"adsorbate N (which had bonds to 2 C and 1 Ta)": [-1.22, -1.16], "adsorbate H (which had bonds to 1 C)": [0.0, 0.0], "adsorbate Ta (which had bonds to 5 N)": [2.64, 2.41], "surface Al": [1.72, 1.85]}}, "dipole_of_the_free_adsorbate_debye": 0.68, "work_function_clean_and_covered_eV": [4.82, 3.15], "d_band_centre_of_the_clean_site_from_the_fermi_level_eV": {"Ru": -0.92}, "other_relaxed_structures": [{"binding": "Its Ta is bonded to 1 Al and 1 Ru of the surface; 2 of its N are each bonded to 1 Ru of the surface; 3 of its H are each bonded to 1 Ru of the surface.", "closest_bonds": ["adsorbate Ta (which had bonds to 5 N) to surface Ru, 2.88 Å", "adsorbate N (which had bonds to 2 C and 1 Ta) to surface Ru, 2.16 Å"], "energy_from_the_same_zero_eV": -1.8}, {"binding": "2 of its H are each bonded to 1 Ru of the surface.", "closest_bonds": ["adsorbate H (which had bonds to 1 C) to surface Ru, 2.00 Å", "adsorbate H (which had bonds to 1 C) to surface Ru, 2.00 Å"], "energy_from_the_same_zero_eV": -1.79}], "structure": {"about": "In Å, from the slab's nearest atom, with z along the outward normal.", "cell_ang": [[11.907, 0.0, 0.0], [-5.954, 8.42, 0.0], [0.0, 0.0, 30.0]], "adsorbate": ["Ta 2.97 -2.14 2.71", "C 3.10 1.07 3.16", "N 3.68 -0.04 2.38", "C 5.13 0.19 2.45", "H 3.39 2.03 2.72", "H 2.02 1.02 3.18", "H 3.48 1.04 4.19", "H 5.70 -0.62 1.93", "H 5.50 0.16 3.48", "H 5.38 1.19 2.08", "C 0.15 -2.05 4.10", "N 1.00 -1.49 3.06", "C 0.23 -0.38 2.53", "H -0.19 -1.26 4.80", "H 0.66 -2.81 4.68", "H -0.76 -2.48 3.66", "H 0.84 0.17 1.76", "H 0.00 0.37 3.30", "H -0.76 -0.71 2.15", "C 5.70 -3.91 2.52", "N 4.94 -2.80 3.05", "C 5.80 -2.24 4.09", "H 5.09 -4.46 1.76", "H 5.92 -4.66 3.30", "H 6.69 -3.59 2.15", "H 6.14 -3.02 4.78", "H 5.29 -1.47 4.67", "H 6.70 -1.81 3.64", "C 2.44 -1.10 5.62", "N 2.97 -2.14 4.76", "C 3.51 -3.18 5.62", "H 1.90 -0.35 5.05", "H 3.26 -0.60 6.17", "H 1.76 -1.51 6.38", "H 2.70 -3.68 6.17", "H 4.05 -3.93 5.05", "H 4.19 -2.77 6.38", "C 2.82 -5.35 3.16", "N 2.25 -4.24 2.38", "C 0.80 -4.46 2.44", "H 3.91 -5.31 3.19", "H 2.45 -5.31 4.19", "H 2.53 -6.31 2.73", "H 0.55 -5.46 2.07", "H 0.42 -4.43 3.47", "H 0.23 -3.64 1.93"], "nearest_atoms_of_the_slab": ["Ru 0.00 0.00 0.00", "Ru 5.94 -4.29 0.00", "Ru 0.02 -4.27 0.02", "Ru 5.92 -0.02 0.02", "Ru 3.08 -0.11 0.27", "Ru 2.86 -4.18 0.27", "Al 1.52 -6.42 -0.12", "Al 4.42 2.13 -0.12", "Al 4.41 -6.34 -0.06", "Al 1.53 2.05 -0.06", "Al -1.48 -2.18 -0.07", "Al 7.42 -2.12 -0.07", "Al 1.49 -2.08 -0.09", "Al 4.45 -2.21 -0.09", "Ru 8.90 -4.21 -0.03", "Ru -2.96 -0.08 -0.03"]}}, "as_the_other_functionals_relaxed_it": {"rev-vdW-DF2": {"lattice_longer_by_percent": 0.5, "binding": "2 of its N are each bonded to 1 Ru of the surface; 4 of its H are each bonded to 1 Ru of the surface; its Ta is bonded to 2 Al of the surface; 2 of its C are each bonded to 1 Ru of the surface.", "bond_from_its_N_to_Ru_ang": 2.19}, "vdW-DF2": {"lattice_longer_by_percent": 2.7, "binding": "Its H is near enough to the surface's Ru for a long or partial bond.", "distance_from_its_H_to_Ru_ang": 2.33}}, "orbital_levels_from_the_vacuum_eV": {"about": "An empty level within 1.2 eV of the vacuum is left out.", "r²SCAN+rVV10": {"free_adsorbate": {"highest_filled": -4.47}}}, "runs_below": "They are those on the slab with its adsorbate, and any that ran out of memory. The references' had like inputs, and are left out with their warnings. The first steps were stopped after six on purpose, which the DFT code can call a failure.", "run_times": ["run in the DFT code that needed more memory: 96 s on 8 vCPUs (AMD EPYC).", "relaxations with a learned potential, and not DFT (110 atoms): 46 s on one shared H100.", "search for poses with the learned potential PET-MAD-S 1.6.0 and D3 (110 atoms): 2,192 s on 16 vCPUs (AMD EPYC).", "r²SCAN+rVV10 first steps from several poses in the DFT code, 4 runs (110 atoms): 463 to 1,425 s each on 8 vCPUs (AMD EPYC, Intel Xeon).", "r²SCAN+rVV10 relaxation, 5 runs (110 atoms): 163 to 2,053 s each on 8 vCPUs (AMD EPYC, Intel Xeon).", "r²SCAN+rVV10 single point, 5 runs (110 atoms): 284 to 1,123 s each on 8 vCPUs (AMD EPYC, Intel Xeon).", "rev-vdW-DF2 relaxation, 2 runs (110 atoms): 201 to 205 s each on 8 vCPUs (AMD EPYC).", "rev-vdW-DF2 single point, 2 runs (110 atoms): 79 to 91 s each on 8 vCPUs (AMD EPYC).", "vdW-DF2 relaxation, 2 runs (110 atoms): 305 to 1,271 s each on 8 vCPUs (AMD EPYC).", "vdW-DF2 single point, 2 runs (110 atoms): 100 to 135 s each on 8 vCPUs (AMD EPYC, Intel Xeon)."]}